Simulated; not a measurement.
{"formula": "CsK2TeF", "space_group": "P4/mmm", "property": "spin–orbit splittings at the band edges", "method": {"name": "r²SCAN with spin–orbit coupling", "program": "dft", "known_error": "In our tests on 11 semiconductors with no atom heavier than tellurium, r²SCAN's split-off energies were typically 5% under the measured ones (in Carrier and Wei, arXiv:cond-mat/0403409), while its gaps are usually too narrow, and its spin splittings have had only one test against measurement (Sakano et al., arXiv:1205.3005)."}, "notes": ["The bands, and so the gap, were made self-consistent with spin–orbit coupling, with no atom moved.", "The crystal has an inversion, which with time reversal keeps every level twofold, so no band's spins are split.", "The remaining notes are on the crystal's structure and ground state.", "The gap in r²SCAN+rVV10 is typically 20 to 30% too narrow, by our tests.", "With spin–orbit coupling a gap in r²SCAN+rVV10 is usually too narrow, so it needn't be nearer the real one than the gap without."], "caution": "Some of these results are doubtful; see the notes after them.", "values": {"r²SCAN_gap_without_the_coupling_eV": 2.61, "r²SCAN_gap_with_the_coupling_eV": 2.37, "valence_top_at": "Γ", "conduction_bottom_at": "Γ", "valence_spin_splitting_meV": 0, "valence_spin_splitting_coefficient_α_eV_Å": 0, "conduction_spin_splitting_meV": 0, "conduction_spin_splitting_coefficient_α_eV_Å": 0}, "structure": {"cell": {"a": 5.394, "c": 5.572}, "sites": [["Cs", "1a", 0, 0, 0], ["K", "2e", 0, 0.5, 0.5], ["Te", "1c", 0.5, 0.5, 0], ["F", "1b", 0, 0, 0.5]], "relaxed_in": "r²SCAN+rVV10", "starting_structure": "a calculated one from the Alexandria database"}, "ground_state": {"method": "r²SCAN+rVV10", "program": "dft", "energy_above_hull_meV_per_atom": 50, "magnetic_order": "none"}, "notes_on_the_results": {"notes": ["Without the coupling, the valence edge at Γ has three levels within 303 meV. With it, the second pair of levels there lies 232 meV lower than the first, and the third 837 meV lower. The closest fit to one threefold level has a split-off energy of 673 meV. That doesn't count as a value, since levels so far apart may be unrelated, and fit by chance.", "Without the coupling, the conduction edge isn't a threefold level that lies clear of the other bands, so it gets no split-off energy."]}, "run_times": {"this_property": ["r²SCAN single point, 2 runs (5 atoms): 4 s (54 k-points) and 9 s (250 k-points) on 4 vCPUs (Intel Xeon).", "r²SCAN single point with band energies, 2 runs (5 atoms, 54 k-points): 5 s (bands at 3 k-points) and 11 s (bands at 58 k-points) on 4 vCPUs (Intel Xeon).", "r²SCAN+SOC single point with band energies (5 atoms, 54 k-points, with a search for the band edges over many further k-points): 10 s on 16 vCPUs (Intel Xeon).", "Together these used 4.6 vCPU-minutes."]}}